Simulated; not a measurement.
{"formula": "Y4FeZn", "space_group": "C2/c", "property": "altermagnetism and spin splitting", "method": {"name": "r²SCAN", "program": "dft", "known_error": "Its classing of a given order agreed with a second analysis for all 137 antiferromagnets in our tests, so it is as sure as the calculated order and structure."}, "notes": ["The remaining notes are on the crystal's structure and ground state.", "r²SCAN puts the magnetic metals Cr, Fe and Co too low in energy beside many of their compounds, so one that has been made can seem unstable, most of all where that element is among its competing phases.", "r²SCAN can give a metal moments that are too large, or that the real one lacks, and can choose the wrong order."], "caution": "The crystal's structure or ground state is in some doubt; see the notes after the results.", "values": {"is_altermagnet": false, "largest_spin_moment_within_a_sphere_μB": 2.34}, "structure": {"cell": {"a": 8.376, "b": 12.513, "c": 6.21, "beta": 105.4}, "sites": [["Y", "8f", 0.1024, 0.1745, 0.0392], ["Y", "8f", 0.2078, 0.4213, 0.4108], ["Fe", "4e", 0, 0.0018, 0.25], ["Zn", "4e", 0, 0.628, 0.25]], "relaxed_in": "r²SCAN", "starting_structure": "a calculated one from the Alexandria database"}, "ground_state": {"method": "r²SCAN", "program": "dft", "energy_above_hull_meV_per_atom": 109, "magnetic_order": "antiferromagnetic"}, "notes_on_the_results": {"notes": ["In the calculated order, spins are parallel out to 6.21 Å, and opposed in half of the Fe–Fe pairs at 7.53 Å and in half at 7.67 Å. The real crystal's pattern can be another.", "It isn't an altermagnet, since a translation takes one spin's atoms to the other's, which makes the two spins' bands the same at every k-point. None of the orders that were searched is one.", "The remaining notes are on the crystal's structure and ground state.", "In its magnetic order, a distortion shifts atoms by up to 0.02 Å, which is averaged out in the structure that is given."]}}